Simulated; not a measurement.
{"material": "amorphous Si₈₁B₁₉ oxynitride with 6% N", "nominal_atomic_percent": {"B": 6.67, "N": 3.89, "O": 61.01, "Si": 28.43}, "how_its_cells_were_made": "The learned potential PET-MAD-S 1.6 cooled 6 melts of about 98 atoms (starting temperature 4400 to 4500 K) at 120 K/ps, with its pressure corrected to DFT's, to 45% of their starting temperature, and then to 300 K in a few ps. VASP, in r²SCAN+rVV10 without spin, then relaxed each glass's atoms and volume at 0 K. Springs kept the hot anions from pairing. So fast a quench leaves more disorder than a real glass has, and the composition may really crystallise or unmix.", "caution": "Some of these results are doubtful; see the notes after them.", "cell": "Number 4 of 6. One cell's values scatter about the glass's.", "atoms_in_the_cell": {"B": 6, "N": 4, "O": 59, "Si": 28}, "structure": {"method": "A learned potential's quench, last relaxed in r²SCAN+rVV10 by our DFT code.", "cubic_cell_side_angstrom": 11.271, "positions_angstrom": {"B": [[1.8, 6.77, 6.04], [5.85, 10.81, 2.78], [7.68, 1.0, 2.5], [0.43, 6.52, 0.63], [3.63, 10.23, 4.6], [1.47, 9.99, 11.09]], "N": [[8.18, 5.24, 7.44], [10.62, 10.95, 8.08], [0.48, 9.65, 10.33], [0.13, 1.66, 2.21]], "O": [[0.86, 7.27, 5.18], [3.75, 9.15, 3.73], [3.28, 10.06, 5.88], [1.41, 9.13, 7.44], [8.34, 7.14, 1.97], [5.34, 7.3, 4.68], [4.65, 10.44, 10.38], [3.87, 3.83, 1.24], [2.51, 10.26, 0.58], [1.59, 5.63, 6.75], [1.89, 1.83, 4.51], [3.96, 5.38, 3.42], [9.15, 9.03, 9.21], [10.72, 3.04, 4.15], [10.83, 9.53, 5.63], [2.0, 2.83, 11.02], [5.35, 4.72, 5.53], [5.67, 7.66, 2.16], [6.29, 8.71, 9.22], [6.2, 4.98, 9.52], [2.98, 7.44, 6.27], [11.08, 5.42, 0.1], [8.57, 1.86, 3.07], [10.7, 3.06, 10.47], [4.02, 2.36, 6.07], [9.55, 9.52, 1.71], [3.87, 7.97, 10.44], [6.2, 9.76, 3.62], [1.05, 0.33, 6.5], [4.53, 3.01, 10.12], [9.65, 3.73, 1.6], [10.71, 6.0, 8.28], [1.84, 6.83, 9.06], [8.54, 3.03, 5.71], [9.57, 11.08, 10.7], [6.6, 5.67, 0.69], [4.0, 9.12, 8.12], [4.22, 4.34, 7.88], [10.75, 2.37, 6.85], [1.81, 3.84, 2.94], [3.67, 5.43, 10.25], [11.0, 7.38, 1.42], [6.46, 0.75, 3.03], [8.59, 4.53, 10.65], [10.02, 7.92, 3.75], [1.77, 6.76, 0.38], [1.29, 4.25, 8.95], [7.94, 6.96, 10.12], [3.86, 1.24, 0.62], [10.43, 4.85, 5.95], [4.14, 2.75, 3.54], [3.93, 0.24, 4.21], [1.01, 1.69, 8.88], [6.36, 3.04, 7.12], [6.63, 5.53, 3.32], [7.62, 9.38, 0.02], [9.65, 7.29, 6.26], [5.0, 10.52, 1.73], [8.02, 0.38, 1.34]], "Si": [[0.92, 2.98, 9.85], [9.67, 5.86, 7.02], [10.32, 10.16, 9.58], [1.02, 5.67, 8.27], [2.94, 8.91, 6.95], [4.03, 10.93, 0.51], [0.32, 10.18, 6.87], [7.34, 5.54, 10.53], [10.0, 4.21, 0.09], [5.21, 8.45, 3.52], [10.15, 3.3, 5.68], [3.43, 3.99, 2.78], [4.73, 9.04, 9.55], [7.76, 8.54, 9.91], [6.85, 6.52, 2.03], [5.31, 5.73, 4.26], [4.9, 3.6, 6.62], [10.66, 7.97, 5.2], [0.19, 1.14, 7.63], [7.67, 3.87, 6.79], [3.56, 2.73, 0.11], [0.97, 2.49, 3.35], [9.72, 7.98, 2.19], [3.51, 1.75, 4.64], [9.99, 2.43, 2.53], [4.68, 4.48, 9.44], [8.73, 10.41, 0.64], [2.78, 6.77, 10.38]]}}, "density": {"method": "The volume that VASP's r²SCAN+rVV10 gave after the learned potential's quench.", "known_error": "It was 4% from the measured density (root mean square) in 45 oxide glasses and dense films.", "g_per_cm3": 2.15}, "thermal_conductivity": {"method": "Calculated by the harmonic theory of Allen and Feldman, in r²SCAN+rVV10 without spin, by our plane-wave PAW DFT code. That relaxed the cell's atoms again at its volume, to 0.003 eV/Å, and found its force constants by perturbation theory, at 500 eV and Γ. They were interpolated to 4×4×4 wavevectors, with the long-ranged forces of the Born charges. A mode's diffusivity sums its couplings to the others by the heat flux, and we gave that sum's delta function a Gaussian's standard deviation of 1.6 meV, which is four spacings of the lower half of the modes. The modes have Bose–Einstein statistics, and the structure is frozen at every temperature. Anharmonicity, the long free paths of sound waves, any electrons' heat and a film's interfaces are left out.", "known_error": "It usually reads low, and it failed its check on films. For about 55 bulk oxide glasses at room temperature, it gave a median 0.8 of the measured value, and 0.65 to 1.1 for eight in ten. About a quarter of those were measured as diffusivities, which we multiplied by our own heat capacities. For 19 oxide and nitride films the median was 0.8 too, but that range was 0.5 to 1.6, and it predicted the changes between one laboratory's films no better than assuming none. In–Zn and In–Ga–Zn oxides read 0.45 to 0.75, and no oxide of Hf or Zr could be checked. Other temperatures are nearly unchecked, and the cold values can be much lower still, as Si₃N₄'s was at 100 K.", "at_300_k_w_per_m_k": 0.893, "along_x_y_and_z_at_300_k_w_per_m_k": [1.01, 0.859, 0.805], "by_temperature_w_per_m_k": {"100 K": 0.453, "150 K": 0.621, "200 K": 0.739, "250 K": 0.826, "300 K": 0.893, "400 K": 0.986, "500 K": 1.05, "600 K": 1.08}}, "dielectric_response": {"method": "Perturbation theory in r²SCAN+rVV10 by our DFT code, on a shifted 2×2×2 mesh, with the ions' part from the harmonic modes at Γ. One soft mode can dominate that part in a cell.", "known_error": "These weren't themselves checked against measurements. In 356 oxide cells both constants were a median 2% above those of a method in VASP, whose static constant erred by about 25% against measured oxides. That one was 1.6 to 1.8 times too high for five of nine films with much La or Zr, and only 0.4 to 0.6 of the four highest measured constants, those of Nb₂O₅, SrTa₂O₆, LaLuO₃ and a bismuth borate.", "electronic_dielectric_constant": 2.2, "static_dielectric_constant": 3.85, "mean_born_charges_e": {"B": 2.17, "N": -1.63, "O": -1.61, "Si": 3.16}}, "notes_on_the_results": {"caution": ["In this cell, as last relaxed in r²SCAN+rVV10 by our DFT code, boron has only two neighbours within 2 Å at 1 of 6 sites. The learned potential's fast quench often leaves such atoms, which a real glass needn't have. In r²SCAN+rVV10, cells with them typically have a harmonic mode at 1,800 to 2,100 cm⁻¹, which cells without them lack."]}, "run_times": ["r²SCAN+rVV10 relaxation, perturbation theory with a field and Allen–Feldman sums in our DFT code (97 atoms): 408 s on 16 vCPUs (AMD EPYC)."]}